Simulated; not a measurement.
{"formula": "CaCo3Pd4O12", "space_group": "Im-3", "property": "magnetic ground state among collinear orders", "method": {"name": "r²SCAN+U (U = 2.3 eV on Co)", "program": "dft", "known_error": "On oxides and halides with a U in our tests, it told rightly whether a magnet has a net moment or is an antiferromagnet in 158 of 184, missed measured ordered moments by 0.3 μB on average, and gave an order to 10 of 11 that really have none. Its competing phases and elements may have used any of our builds. Put on one zero, their energies agreed within 0.13 meV per atom in nine of ten, but about one magnetic run in fifty ended in another state."}, "notes": ["The moments are spins alone, and a site's is that within a sphere whose radius is about 0.4 of its atom's shortest bond."], "caution": "Some of these results are doubtful; see the notes after them.", "values": {"magnetic_order": "antiferromagnetic", "kind_of_order_is_decided_in_this_method": false, "net_moment_μB_per_formula_unit": 0.0, "site_moments_μB": {"Co": [2.16, -2.16]}, "list_of_orders": [{"order": "parallel spins", "energy_meV_per_magnetic_atom": 0}, {"order": "the ground state's order (spins opposed in all of the Co–Co pairs at 3.75 Å)", "energy_meV_per_magnetic_atom": 5.2}, {"order": "spins opposed in 1/3 of the Co–Co pairs at 3.75 Å", "energy_meV_per_magnetic_atom": 8.9}, {"order": "spins opposed in 2/3 of the Co–Co pairs at 3.75 Å", "energy_meV_per_magnetic_atom": 9.0}]}, "structure": {"cell": {"a": 7.506}, "sites": [["Ca", "2a", 0, 0, 0], ["Co", "6b", 0, 0.5, 0.5], ["Pd", "8c", 0.25, 0.25, 0.25], ["O", "24g", 0, 0.1709, 0.313]], "relaxed_in": "r²SCAN+U (U = 2.3 eV on Co)", "starting_structure": "a calculated one from the Open Quantum Materials Database"}, "ground_state": {"method": "r²SCAN+U", "program": "dft", "energy_above_hull_meV_per_atom": 113}, "notes_on_the_results": {"notes": ["By their coarse meshes of k-points, the list's energies can be several meV off.", "The magnetic order is undecided, since the lowest states are too close to rank with confidence. One of them has a net moment of 8.6 μB per formula unit, and the values are for another. Spins are opposed in all of the Co–Co pairs at 3.75 Å and in none at 5.31 Å. The spins form alternating (111) layers, 2.2 Å apart.", "This is the lowest state found from 14 collinear starts. The list's distances and energies, per Co, are from rougher runs with fewer k-points, on the structure relaxed from parallel spins. With the full k-points, and relaxed only where that promised a gain, this state lies 2.5 meV per Co below parallel spins. Relaxing this order promised next to no gain, so its structure is the one to which the parallel start relaxed. The list leaves out the state without moments, which lies at +1545.", "The electrons with a U may settle in several states, and this is the lowest that a search found in this cell.", "The crystal comes out as a metal with its U, which suits insulators: a U favours moments, and an order of charges or orbitals that would open a gap can be missed."]}}